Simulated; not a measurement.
{"formula": "Y3ScTe6", "space_group": "R-3", "property": "electric field gradients and quadrupole couplings", "method": {"name": "r²SCAN+rVV10", "program": "dft", "known_error": "In our tests on 74 crystals, 83 quadrupole couplings of various elements lay typically 10% from the measured ones, and within 25% four times in five, though small ones can be far off."}, "notes": ["The gradients are for atoms at rest. Vzz is the tensor's principal value of largest size. A coupling is the size of eQVzz/h, for the isotope's tabulated quadrupole moment Q (Stone, IAEA, INDC(NDS)-0833, 2021). A site's number counts its element's sites in the structure's order.", "Spin–orbit coupling is left out, which can move the gradients at and beside Te. In our tests it moved some heavy elements' by next to nothing, and Bi's in Bi₂Se₃ by over half.", "The remaining notes are on the crystal's structure and ground state.", "The gap in r²SCAN+rVV10 is typically 20 to 30% too narrow, by our tests.", "With spin–orbit coupling a gap in r²SCAN+rVV10 is usually too narrow, so it needn't be nearer the real one than the gap without."], "caution": "The crystal's structure or ground state is in some doubt; see the notes after the results.", "values": {"sites": {"Y": {"Vzz_1e21_V_per_m2": -4.26, "asymmetry": 0.47}, "Sc1": {"Vzz_1e21_V_per_m2": 0.2, "asymmetry": 0.0, "Vzz_axis": "along c", "isotope": "45Sc", "quadrupole_coupling_size_MHz": 1.09, "highest_NQR_line_MHz": 0.233}, "Sc2": {"Vzz_1e21_V_per_m2": -0.31, "asymmetry": 0.0, "Vzz_axis": "along c", "isotope": "45Sc", "quadrupole_coupling_size_MHz": 1.63, "highest_NQR_line_MHz": 0.35}, "Te1": {"Vzz_1e21_V_per_m2": 2.6, "asymmetry": 0.2}, "Te2": {"Vzz_1e21_V_per_m2": 4.42, "asymmetry": 0.68}}}, "structure": {"cell": {"a": 12.541, "c": 15.215}, "sites": [["Y", "18f", 0.0574, 0.275, 0.2001], ["Sc", "3a", 0, 0, 0], ["Sc", "3b", 0, 0, 0.5], ["Te", "18f", 0.0136, 0.2007, 0.3939], ["Te", "18f", 0.0343, 0.1948, 0.8826]], "relaxed_in": "r²SCAN+rVV10", "starting_structure": "a calculated one from the Alexandria database"}, "ground_state": {"method": "r²SCAN+rVV10", "program": "dft", "energy_above_hull_meV_per_atom": 84, "magnetic_order": "none"}, "notes_on_the_results": {"notes": ["The remaining notes are on the crystal's structure and ground state.", "The ground state's band edges weren't searched for again with spin–orbit coupling, so its gap with that may be too wide."]}, "run_times": {"this_property": ["r²SCAN+rVV10 single point with electric field gradients (20 atoms, 54 k-points): 19 s on 16 vCPUs (AMD EPYC)."]}}